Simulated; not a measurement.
{"formula": "HfNbCr", "space_group": "Imma", "property": "altermagnetism and spin splitting", "method": {"name": "r²SCAN", "program": "dft", "known_error": "Its classing of a given order agreed with a second analysis for all 137 antiferromagnets in our tests, so it is as sure as the calculated order and structure."}, "notes": ["The values leave out spin–orbit coupling.", "The remaining notes are on the crystal's structure and ground state.", "r²SCAN puts the magnetic metals Cr, Fe and Co too low in energy beside many of their compounds, so one that has been made can seem unstable, most of all where that element is among its competing phases.", "r²SCAN can give a metal moments that are too large, or that the real one lacks, and can choose the wrong order."], "structure": {"cell": {"a": 5.303, "b": 5.42, "c": 7.487}, "sites": [["Hf", "4e", 0, 0.25, 0.6221], ["Nb", "4a", 0, 0, 0], ["Cr", "4c", 0.25, 0.25, 0.25]], "relaxed_in": "r²SCAN", "starting_structure": "a calculated one from the Alexandria database"}, "values": {"is_altermagnet": false, "largest_spin_moment_within_a_sphere_μB": 2.4, "best_other_order_less_best_altermagnet_meV_per_magnetic_atom": -21}, "ground_state": {"method": "r²SCAN", "program": "dft", "energy_above_hull_meV_per_atom": 77, "magnetic_order": "antiferromagnetic"}, "notes_on_the_results": {"notes": ["In the calculated order, spins are opposed in all of the Cr–Cr pairs at 2.65 Å. The real crystal's pattern can be another.", "It isn't an altermagnet, since a translation takes one spin's atoms to the other's, which makes the two spins' bands the same at every k-point. Of the orders that were searched, the best altermagnet lies 21 meV per Cr higher. That compares the best order of each sort on the structure and k-points of the search's rougher runs, and so leaves out what each gains by relaxing."]}}